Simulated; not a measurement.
{"formula": "SrTl2Po2", "space_group": "R-3m", "property": "Bader charges", "method": {"name": "r²SCAN+rVV10, with Bader's analysis of the density", "program": "our DFT code", "known_error": "In our tests on over 100 crystals, our DFT code's and VASP's mean charges of an element differed by 0.01 e in the median, and by about 0.3 e at most, in perchlorates, where our DFT code's match a calculation with all the electrons."}, "notes": ["A Bader charge is not an oxidation state: in a salt it's usually smaller, and in an alloy it also counts how the atoms share the space.", "Our own script averages the atoms' charges, and gives any maximum of the density on a bond between two like atoms of a non-metal or metalloid to those atoms.", "The values leave out spin–orbit coupling.", "The remaining notes are on the crystal's structure and ground state.", "Nearly all the compounds of Po from which the hull is built are copies of like elements' compounds, so a missing competing phase is likelier than usual.", "The ground state's two gaps alone don't show whether spin–orbit coupling has inverted the bands.", "Without spin–orbit coupling, the gap in r²SCAN+rVV10 of a compound of Pb, Bi or Po can be far wider than the real one, as it is in PbTe and Bi₂Te₃.", "With spin–orbit coupling a gap in r²SCAN+rVV10 is usually too narrow, unless the bands are inverted, so it needn't be nearer the real one than the gap without."], "structure": {"cell": {"a": 4.832, "c": 28.005}, "sites": [["Sr", "3a", 0, 0, 0], ["Tl", "6c", 0, 0, 0.201], ["Po", "6c", 0, 0, 0.4037]], "relaxed_in": "r²SCAN+rVV10", "starting_structure": "a guess, made by putting other elements into another crystal's structure, with its cell estimated from like compounds, by learned potentials and a fit to DFT's volumes"}, "values": {"mean_charges_e": {"Sr": 1.44, "Tl": 0.33, "Po": -1.05}, "mean_basin_volumes_Å3": {"Sr": 21.7, "Tl": 32.0, "Po": 51.5}}, "ground_state": {"method": "r²SCAN+rVV10", "program": "our DFT code", "energy_above_hull_meV_per_atom": 20, "magnetic_order": "none"}, "run_times": {"this_property": ["Our DFT code, r²SCAN+rVV10 single point with Bader charges (5 atoms, 256 k-points): 20 s on 4 vCPUs (Intel Xeon)."]}}